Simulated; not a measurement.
{"material": "AlN with B on 12.5% of the cation sites, stress-free", "series": ["AlN with n B on cation sites, in a cell of 48 formula units, stress-free: the number n changes", "Wurtzites with 6 B on cation sites, in a cell of 48 formula units, stress-free: the host changes"], "method": "Plane-wave PAW DFT in our DFT code, with static nuclei, in a neutral periodic cell of 48 formula units, Al42B6N48. Structures were searched with the learned potential PET-MAD, which also proposed the steps, and relaxed on r²SCAN+rVV10's forces at the k-point (¼, ¼, ¼). Values in r²SCAN, PBEsol and LDA are each relaxed again in that functional, on its own lattice, and HSE06's are single points on the r²SCAN+rVV10 structures. Energies, gaps and charges are taken on four k-points that include Γ, after a search for lower electronic states, which also tries spin in the main method, and in the others if the gap is narrow. A gap is between the last filled and the first empty level there, a defect's included. The smooth cutoff is centred at 570 eV, or 510 eV in HSE06. The cell's size and c/a are free, and it keeps its hexagonal or cubic shape. The cations are in one fixed quasi-random arrangement. Coordinations are Hoppe's effective ones, with their weighted bond lengths. The layered structure is the wurtzite's own cell, relaxed with each column's mean buckling held at zero, so it needn't be a minimum. Rock salt and zinc blende have a quasi-random arrangement of their own. Two cells' levels are lined up by the mean electrostatic potential at their N atoms. There is no vibrational, surface or interface energy.", "known_errors": ["The checks against measurements give mean differences, for r²SCAN+rVV10 unless another method is named. Our marks were set beforehand. A value's is in brackets, and changes between compositions or stresses have to be within 50% of their size, with 80% going the right way.", "The lattice constant a, against AlScN and GaScN films: 0.8% off on 13 values (mark 1%); the changes are 31% off; 9 of 9 go the right way. This met our marks.", "The ratio c/a, against AlScN, AlBN, GaScN and ZnMgO films: 0.9% off on 20 values (mark 1.5%); the changes are 33% off; 12 of 12 go the right way. This met our marks.", "The HSE06 gap, against AlScN, AlBN, AlYN and ZnMgO films: 12% off on 13 values (mark 10%); the changes are 39% off; 7 of 8 go the right way. This missed our marks.", "The dopant's share past which rock salt is lower than wurtzite, against where it first appears in films: 33% off on 4 values (mark 25%). This missed our marks. It's 49% against 35 to 40% in AlScN, 37% against 58% in ZnMgO, and 19% against 30% in AlCrN.", "Other dopants weren't checked, nor the effects of vacancies or strain.", "VASP's r²SCAN+rVV10 differs by 1% on 7 energies (of 339 meV per formula unit on average).", "In undoped crystals, on 33 energies (of 350 meV per formula unit on average), the differences from the RPA are 3% for r²SCAN+rVV10, 5% for r²SCAN, 9% for PBEsol, 6% for LDA and 4% for HSE06.", "A doped cell's stress-free phases are searched twice, the second time harder. So a lower form may remain.", "Another quasi-random arrangement of the dopants changed 36 energies between phases by 5% on average, and 27 meV per formula unit at most."], "energy_over_the_wurtzite_phase_meV_per_formula_unit": {"layered hexagonal (held flat)": {"r²SCAN+rVV10": 291.9, "r²SCAN": 296.1, "PBEsol": 268.9, "LDA": 274.2, "HSE06": 292.4, "methods_agree_on_the_sign": "yes"}, "rock salt": {"r²SCAN+rVV10": 403.7, "r²SCAN": 432.6, "PBEsol": 332.0, "LDA": 328.8, "HSE06": 399.0, "methods_agree_on_the_sign": "yes"}, "zinc blende": {"r²SCAN+rVV10": 39.4, "r²SCAN": 39.8, "PBEsol": 36.5, "LDA": 36.7, "HSE06": 43.0, "methods_agree_on_the_sign": "yes"}}, "lowest_of_these": {"r²SCAN+rVV10": "wurtzite", "r²SCAN": "wurtzite", "PBEsol": "wurtzite", "LDA": "wurtzite", "HSE06": "wurtzite"}, "changes": {"from": "AlN, stress-free", "the layered hexagonal (held flat) phase's energy over the wurtzite phase's, in meV per formula unit": {"r²SCAN+rVV10": 74.5, "r²SCAN": 68.7, "PBEsol": 84.2, "LDA": 93.0, "HSE06": 76.5, "methods_agree_on_the_sign": "yes"}, "the rock salt phase's energy over the wurtzite phase's, in meV per formula unit": {"r²SCAN+rVV10": 102.8, "r²SCAN": 90.4, "PBEsol": 123.3, "LDA": 134.8, "HSE06": 108.6, "methods_agree_on_the_sign": "yes"}, "the zinc blende phase's energy over the wurtzite phase's, in meV per formula unit": {"r²SCAN+rVV10": -8.5, "r²SCAN": -8.5, "PBEsol": -8.0, "LDA": -8.4, "HSE06": -9.3, "methods_agree_on_the_sign": "yes"}, "the wurtzite phase's gap, in eV": {"r²SCAN+rVV10": 0.09, "r²SCAN": 0.09, "PBEsol": 0.11, "LDA": 0.09, "HSE06": 0.12, "methods_agree_on_the_sign": "yes"}, "the wurtzite phase's last filled and first empty levels, in eV": {"HSE06": [0.25, 0.37]}}, "phases": {"wurtzite": {"search": "PET-MAD relaxed 51 starts, of which 51 kept this phase, and r²SCAN+rVV10 refined 2.", "r²SCAN+rVV10": {"a_A": 3.039, "c_A": 4.877, "c_over_a": 1.605, "mean_u": 0.3811, "least_and_most_buckling_of_a_column_A": [0.51, 0.7], "volume_per_cation_site_A3": 19.51, "by_element": {"Al": {"coordination": 4.0, "bond_A": 1.879, "bader_charge_e": 2.5}, "B": {"coordination": 3.9, "bond_A": 1.657, "bader_charge_e": 2.18}, "N": {"coordination": 3.7, "bond_A": 1.833, "bader_charge_e": -2.46}}}, "r²SCAN": {"a_A": 3.043, "c_A": 4.883}, "PBEsol": {"a_A": 3.047, "c_A": 4.885}, "LDA": {"a_A": 3.023, "c_A": 4.847}, "gap_eV": {"r²SCAN+rVV10": 4.98, "r²SCAN": 4.99, "PBEsol": 4.22, "LDA": 4.51, "HSE06": 5.75}}, "layered hexagonal (held flat)": {"r²SCAN+rVV10": {"a_A": 3.155, "c_A": 4.407, "c_over_a": 1.397, "mean_u": 0.5, "least_and_most_buckling_of_a_column_A": [0.0, 0.0], "volume_per_cation_site_A3": 18.99, "by_element": {"Al": {"coordination": 4.0, "bond_A": 1.898, "bader_charge_e": 2.52}, "B": {"coordination": 2.9, "bond_A": 1.544, "bader_charge_e": 2.26}, "N": {"coordination": 3.2, "bond_A": 1.792, "bader_charge_e": -2.49}}}, "r²SCAN": {"a_A": 3.155, "c_A": 4.432}, "PBEsol": {"a_A": 3.168, "c_A": 4.393}, "LDA": {"a_A": 3.147, "c_A": 4.336}, "gap_eV": {"r²SCAN+rVV10": 3.7, "r²SCAN": 3.73, "PBEsol": 3.01, "LDA": 3.22, "HSE06": 4.44}, "last_filled_and_first_empty_levels'_shifts_from_the_wurtzite_phase_eV": {"HSE06": [1.23, -0.08]}}, "rock salt": {"search": "PET-MAD relaxed 67 starts, of which 67 kept this phase, and r²SCAN+rVV10 refined 2.", "r²SCAN+rVV10": {"a_A": 4.045, "volume_per_cation_site_A3": 16.54, "by_element": {"Al": {"coordination": 5.6, "bond_A": 2.007, "bader_charge_e": 2.54}, "B": {"coordination": 3.0, "bond_A": 1.492, "bader_charge_e": 2.26}, "N": {"coordination": 4.0, "bond_A": 1.83, "bader_charge_e": -2.51}}}, "r²SCAN": {"a_A": 4.051}, "PBEsol": {"a_A": 4.054}, "LDA": {"a_A": 4.019}, "gap_eV": {"r²SCAN+rVV10": 3.87, "r²SCAN": 3.91, "PBEsol": 3.14, "LDA": 3.16, "HSE06": 4.61}, "last_filled_and_first_empty_levels'_shifts_from_the_wurtzite_phase_eV": {"HSE06": [0.77, -0.37]}}, "zinc blende": {"search": "PET-MAD relaxed 51 starts, of which 51 kept this phase, and r²SCAN+rVV10 refined 2.", "r²SCAN+rVV10": {"a_A": 4.276, "volume_per_cation_site_A3": 19.55, "by_element": {"Al": {"coordination": 4.0, "bond_A": 1.881, "bader_charge_e": 2.49}, "B": {"coordination": 3.9, "bond_A": 1.658, "bader_charge_e": 2.18}, "N": {"coordination": 3.8, "bond_A": 1.834, "bader_charge_e": -2.45}}}, "r²SCAN": {"a_A": 4.281}, "PBEsol": {"a_A": 4.285}, "LDA": {"a_A": 4.252}, "gap_eV": {"r²SCAN+rVV10": 3.76, "r²SCAN": 3.8, "PBEsol": 3.05, "LDA": 3.1, "HSE06": 4.41}, "last_filled_and_first_empty_levels'_shifts_from_the_wurtzite_phase_eV": {"HSE06": [-0.15, -1.48]}}}, "r²SCAN+rVV10_structure_of_the_wurtzite_phase": {"cell_A": [[9.118, 0.0, 0.0], [0.0, 10.529, 0.0], [0.0, 0.0, 9.754]], "fractional_positions": {"Al": "0.0006 0.9981 0.0007; 0.1677 0.2508 0.9996; 0.9975 0.1721 0.2502; 0.1703 0.4174 0.2538; 0.0057 0.0005 0.5006; 0.1728 0.2486 0.5010; 0.9994 0.1665 0.7510; 0.1729 0.4217 0.7426; 0.9971 0.4971 0.0047; 0.1704 0.7475 0.9933; 0.9938 0.6632 0.2509; 0.1708 0.9151 0.2554; 0.0049 0.5013 0.4947; 0.1778 0.7440 0.5052; 0.0020 0.6639 0.7507; 0.1737 0.9122 0.7441; 0.3339 0.9990 0.9994; 0.4982 0.2548 0.9932; 0.3364 0.1622 0.2537; 0.4998 0.4234 0.2519; 0.4924 0.2556 0.5047; 0.3345 0.1702 0.7454; 0.3350 0.5006 0.9850; 0.5010 0.7461 0.9987; 0.3383 0.6598 0.2524; 0.5012 0.9123 0.2549; 0.4931 0.7444 0.4993; 0.4944 0.9124 0.7451; 0.6646 0.0007 0.0005; 0.8321 0.2553 0.0050; 0.6652 0.1755 0.2509; 0.6589 0.0036 0.5010; 0.8330 0.2541 0.4953; 0.6632 0.1735 0.7501; 0.8273 0.4168 0.7486; 0.6666 0.5006 0.0039; 0.8283 0.7468 0.0047; 0.8286 0.9144 0.2522; 0.6586 0.5008 0.4919; 0.8309 0.7498 0.4962; 0.6565 0.6593 0.7498; 0.8301 0.9146 0.7503", "B": "0.3348 0.9984 0.5049; 0.5012 0.4227 0.7463; 0.3398 0.5017 0.5048; 0.3398 0.6634 0.7486; 0.8342 0.4228 0.2573; 0.6707 0.6643 0.2557", "N": "0.9991 0.9987 0.1949; 0.1698 0.2495 0.1937; 0.0019 0.1693 0.4411; 0.1891 0.4239 0.4502; 0.0012 0.9959 0.6923; 0.1660 0.2516 0.6911; 0.9976 0.1671 0.9450; 0.1646 0.4175 0.9368; 0.9844 0.4899 0.2018; 0.1690 0.7461 0.1899; 0.0040 0.6716 0.4420; 0.1876 0.9202 0.4511; 0.9966 0.4987 0.6861; 0.1872 0.7355 0.6980; 0.9982 0.6653 0.9448; 0.1682 0.9160 0.9369; 0.3362 0.9960 0.1892; 0.4978 0.2565 0.1883; 0.3356 0.1470 0.4490; 0.4777 0.4252 0.4441; 0.3350 0.0026 0.6716; 0.4970 0.2732 0.6970; 0.3333 0.1652 0.9375; 0.5020 0.4199 0.9173; 0.3338 0.4999 0.1777; 0.5181 0.7375 0.1976; 0.3345 0.6437 0.4448; 0.4807 0.9204 0.4497; 0.3503 0.5079 0.6852; 0.4822 0.7392 0.6933; 0.3362 0.6657 0.9171; 0.4990 0.9143 0.9388; 0.6651 0.0045 0.1942; 0.8308 0.2735 0.1996; 0.6610 0.1728 0.4428; 0.8328 0.4210 0.4229; 0.6619 0.0022 0.6927; 0.8330 0.2506 0.6875; 0.6671 0.1686 0.9427; 0.8311 0.4184 0.9390; 0.6807 0.5086 0.2040; 0.8141 0.7405 0.1999; 0.6641 0.6688 0.4230; 0.8313 0.9198 0.4435; 0.6488 0.4907 0.6881; 0.8276 0.7452 0.6891; 0.6660 0.6643 0.9388; 0.8319 0.9143 0.9438"}}, "run_times": ["one phase's search with PET-MAD, and its r²SCAN+rVV10 relaxations in our DFT code, 3 runs (96 atoms): 127 to 191 s each on 4 vCPUs (AMD EPYC).", "one phase's search with PET-MAD, and its r²SCAN+rVV10 relaxations in our DFT code, 3 runs (96 atoms): 116 to 177 s each on 8 vCPUs (AMD EPYC).", "one route's r²SCAN+rVV10 relaxations and elastic bands in our DFT code, with starts and steps from PET-MAD (96 atoms): 655 s on 4 vCPUs (AMD EPYC).", "r²SCAN+rVV10 single points in our DFT code, with a search for lower electronic states and Bader charges (96 atoms): 163 s on 16 vCPUs (AMD EPYC).", "the phases, bands and saddle relaxed again in r²SCAN, in our DFT code, with steps from PET-MAD (96 atoms): 318 s on 8 vCPUs (AMD EPYC).", "r²SCAN single points in our DFT code, with a search for lower electronic states (96 atoms): 42 s on 16 vCPUs (AMD EPYC).", "the phases, bands and saddle relaxed again in PBEsol, in our DFT code, with steps from PET-MAD (96 atoms): 302 s on 8 vCPUs (AMD EPYC).", "PBEsol single points in our DFT code, with a search for lower electronic states (96 atoms): 37 s on 16 vCPUs (AMD EPYC).", "the phases, bands and saddle relaxed again in LDA, in our DFT code, with steps from PET-MAD (96 atoms): 315 s on 8 vCPUs (AMD EPYC).", "LDA single points in our DFT code, with a search for lower electronic states (96 atoms): 28 s on 16 vCPUs (AMD EPYC).", "HSE06 single points in our DFT code, with a search for lower electronic states (96 atoms): 36 s on one H200."]}